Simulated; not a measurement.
{"formula": "Ni2Rh2Zn", "space_group": "C2/m", "property": "orbital make-up of the electronic states", "method": {"name": "r²SCAN, with Löwdin's projections of the states", "program": "our DFT code", "known_error": "In our tests on 61 crystals, our DFT code and VASP agreed within 0.05 eV on a centre and 1 point on a share nine times in ten, but another choice of orbitals often changes a share by 10 to 60% of itself, and typically moves a centre by 0.1 eV, or by 0.3 for an early metal's d and 0.7 for a metal's p."}, "notes": ["Our DFT code projects the states on free atoms' orbitals, made orthogonal by Löwdin's method, and our own script averages over energy, so counts and shares are approximate.", "A shell's centre is the mean energy of the middle 80% of its filled states, over all its element's atoms, and its marks are the means around their 10% and 90% points. Its count includes its share of the bonds, so a formally empty shell has one too.", "In our tests against measurement (in arXiv:1505.05245 and arXiv:2007.11150), r²SCAN put the d states of Zn and Cd 1.6 to 3.2 eV too high.", "Energies are from the Fermi level, and states are counted down to −12 eV, or −17 for Zn 3d. A shell may have gaps between its marks, so its centre is a mean and needn't be a level. Weight in a distant band can pull a mark far out, and the centre too.", "Densities of states are of both spins, and are converged to about 5%, except beside narrow peaks and in dips. Those at the Fermi level are averaged over about 0.1 eV, so beside a steep edge they take in its tail.", "The rest of the states lies in shells that aren't named, such as most elements' outer s, or in no orbital, as between the atoms. Most metals' empty p shells aren't projected on, so their neighbours' counts and shares take in part of that weight.", "The remaining notes are on the crystal's structure and ground state.", "r²SCAN can give a metal moments that are too large, or that the real one lacks, and can choose the wrong order."], "values": {"filled_shells": {"Ni 3d": {"electrons_per_atom": 8.8, "centre_eV": -2.04, "lower_mark_eV": -4.0, "upper_mark_eV": -0.6}, "Rh 4d": {"electrons_per_atom": 8.4, "centre_eV": -2.8, "lower_mark_eV": -5.1, "upper_mark_eV": -0.6}, "Zn 3d": {"electrons_per_atom": 10.0, "centre_eV": -7.23, "lower_mark_eV": -7.4, "upper_mark_eV": -6.4}}, "states_at_the_fermi_level_per_eV_per_atom": 0.82, "mean_states_per_eV_per_atom_in_ranges_from_the_fermi_level": {"−1.5 to 0 eV": 1.57, "−0.3 to 0 eV": 0.97, "0 to 0.3 eV": 0.79, "0 to 1.5 eV": 0.62}, "shares_at_the_fermi_level_percent": {"Rh 4d": 51, "Ni 3d": 39, "Zn 3d": 1, "the rest": 9}, "states_at_the_fermi_level_per_eV_per_atom_of_its_element": {"Ni 3d": 0.8, "Rh 4d": 1.05, "Zn 3d": 0.023}}, "structure": {"cell": {"a": 8.098, "b": 3.687, "c": 5.784, "beta": 133.79}, "sites": [["Ni", "4i", 0.1976, 0, 0.5965], ["Rh", "4i", 0.405, 0, 0.2064], ["Zn", "2a", 0, 0, 0]], "relaxed_in": "r²SCAN", "starting_structure": "a calculated one from the Alexandria database"}, "ground_state": {"method": "r²SCAN", "program": "our DFT code", "energy_above_hull_meV_per_atom": 66, "magnetic_order": "ferromagnetic"}, "notes_on_the_results": {"notes": ["Within 1.5 eV of the Fermi level the density of states, per eV and atom and averaged over about 0.1 eV, is highest (2.08) at −1.40 eV. Within 1.5 eV of the Fermi level it is lowest (0.34) at the upper end of that range."]}, "run_times": {"this_property": ["Our DFT code, r²SCAN single point with density of states (5 atoms, 11×11×11 k-mesh, 21×21×21 k-mesh for the density of states, spin-polarised): 73 s on 16 vCPUs (AMD EPYC)."]}}